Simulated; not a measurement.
{"formula": "Ti6PtSn", "space_group": "Pm-3", "property": "magnetic moments under pressure", "method": {"name": "r²SCAN, from cells of slightly less and more volume with the shape and atoms relaxed, at 0 K", "program": "dft", "known_error": "In our tests of r²SCAN on three strongly magnetic metals, the net moment's fall with pressure was within 12% of the measured one in two of them, but three times too small in YFe₂, and in 29 crystals whose d ln m/d ln V was 1 or more, another meta-GGA found no magnetic order in half, and typically differed by a factor of two in the rest."}, "notes": ["The values leave out spin–orbit coupling."], "caution": "The crystal's structure or ground state is in some doubt; see the notes after the results.", "structure": {"cell": {"a": 5.119}, "sites": [["Ti", "6f", 0.2396, 0, 0.5], ["Pt", "1a", 0, 0, 0], ["Sn", "1b", 0.5, 0.5, 0.5]], "relaxed_in": "r²SCAN", "starting_structure": "a calculated one from the Open Quantum Materials Database"}, "values": {"log_moment_slope_with_log_volume": 6.41, "hydrostatic_bulk_modulus_GPa": 141}, "ground_state": {"method": "r²SCAN", "program": "dft", "energy_above_hull_meV_per_atom": 24, "magnetic_order": "ferromagnetic", "kind_of_order_is_decided_in_this_method": false}, "notes_on_the_results": {"notes": ["With 2% less and more volume (steps of 0.02 in ln V), and the shape and atoms relaxed, in the same magnetic order, the pressure changes by +2.94 and −2.71 GPa, which is a bulk modulus of 141 GPa.", "The integral of the spin density's size, which is 0.07 μB per atom, changes by −14.68% when squeezed and by +10.95% when stretched, so d ln m/d ln V is 6.41. The net moment changes by −0.066 and +0.047 μB per formula unit.", "The remaining notes are on the crystal's structure and ground state.", "The magnetic order is undecided, since the lowest states are too close to rank with confidence. DFT often gives a metal weak moments that the real one lacks, so this one's may not be real."]}, "run_times": {"this_property": ["r²SCAN relaxation in a fixed cell, 3 runs (8 atoms, 686 k-points, spin-polarised, 3 steps): 12 to 14 s each on 16 vCPUs (AMD EPYC), summing to 39 s."]}}